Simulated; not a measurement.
{"formula": "Ba2Sr8Ir", "space_group": "C2/m", "property": "Bader charges", "method": {"name": "r²SCAN, with Bader's analysis of the density", "program": "our DFT code", "known_error": "In our tests on over 100 crystals, our DFT code's and VASP's mean charges of an element differed by 0.01 e in the median, and by about 0.3 e at most, in perchlorates, where our DFT code's match a calculation with all the electrons."}, "notes": ["Sites are numbered by element in the order of the structure's list, and are given only where an element's atoms differ by 0.05 e or more.", "A Bader charge is not an oxidation state: in a salt it's usually smaller, and in an alloy it also counts how the atoms share the space.", "Our own script averages the atoms' charges, and gives any maximum of the density on a bond between two like atoms of a non-metal or metalloid to those atoms.", "Electrons between the atoms, as in an electride, count as an atom's unless the density has a maximum there.", "The values leave out spin–orbit coupling.", "The remaining notes are on the crystal's structure and ground state.", "r²SCAN can give a metal moments that are too large, or that the real one lacks, and can choose the wrong order."], "caution": "The crystal's structure or ground state is in some doubt; see the notes after the results.", "values": {"mean_charges_e": {"Ba": 0.69, "Sr": 0.18, "Ir": -2.8}, "charges_of_unlike_sites_e": {"Sr1": -0.41, "Sr2": -0.28, "Sr3": 0.71}, "mean_basin_volumes_Å3": {"Ba": 47.0, "Sr": 56.4, "Ir": 57.7}}, "structure": {"cell": {"a": 20.882, "b": 8.373, "c": 7.337, "beta": 109.89}, "sites": [["Ba", "4i", 0.1303, 0, 0.9264], ["Sr", "4i", 0.2499, 0, 0.5623], ["Sr", "4i", 0.3574, 0, 0.1593], ["Sr", "8j", 0.0556, 0.2483, 0.296], ["Ir", "2a", 0, 0, 0]], "relaxed_in": "r²SCAN", "starting_structure": "a calculated one from the Alexandria database"}, "ground_state": {"method": "r²SCAN", "program": "our DFT code", "energy_above_hull_meV_per_atom": 46, "magnetic_order": "ferromagnetic", "kind_of_order_is_decided_in_this_method": false}, "notes_on_the_results": {"notes": ["The remaining notes are on the crystal's structure and ground state.", "The magnetic order is undecided, since a rougher run with opposed spins, which are slight within the atomic spheres, ended near or below parallel spins and wasn't followed up.", "In its magnetic order, a distortion shifts atoms by up to 0.02 Å, which is averaged out in the structure that is given."]}, "run_times": {"this_property": ["Our DFT code, r²SCAN single point with Bader charges, 2 runs (22 atoms, 72 k-points, spin-polarised): 13 to 36 min each on 16 vCPUs (AMD EPYC).", "Our DFT code, r²SCAN single point with Bader charges, with its SCF unconverged (22 atoms, 72 k-points, spin-polarised): 8.7 min on 16 vCPUs (AMD EPYC).", "Together these used 15 vCPU-hours."]}}